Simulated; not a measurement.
{"formula": "CeYbAl2O6", "space_group": "Imm2", "property": "Bader charges", "method": {"name": "r²SCAN+U (U = 1 eV on Ce), with Bader's analysis of the density", "program": "our DFT code", "known_error": "In our tests on over 100 crystals, our DFT code's and VASP's mean charges of an element differed by 0.01 e in the median, and by about 0.3 e at most, in perchlorates, where our DFT code's match a calculation with all the electrons."}, "notes": ["A Bader charge is not an oxidation state: in a salt it's usually smaller, and in an alloy it also counts how the atoms share the space.", "Our own script averages the atoms' charges, and gives any maximum of the density on a bond between two like atoms of a non-metal or metalloid to those atoms.", "Electrons between the atoms, as in an electride, count as an atom's unless the density has a maximum there.", "The values leave out spin–orbit coupling.", "The remaining notes are on the crystal's structure and ground state.", "r²SCAN binds trivalent Yb too weakly, by about 0.6 eV for each Yb atom beyond its usual error, and divalent YbCl₂ by 0.4, in our tests against measurement. It also puts Yb's filled 4f levels too high, which narrows the gap of a compound of divalent Yb or closes it.", "r²SCAN+U can choose the wrong magnetic order, or give one to a crystal that really has none."], "caution": "The crystal's structure or ground state is in some doubt; see the notes after the results.", "structure": {"cell": {"a": 5.255, "b": 7.452, "c": 5.284}, "sites": [["Ce", "2a", 0, 0, 0], ["Yb", "2b", 0, 0.5, 0.0179], ["Al", "4d", 0, 0.2506, 0.5045], ["O", "2a", 0, 0, 0.4339], ["O", "2b", 0, 0.5, 0.5864], ["O", "8e", 0.2455, 0.2911, 0.2487]], "relaxed_in": "r²SCAN+U (U = 1 eV on Ce)", "starting_structure": "a guess, made by putting other elements into another crystal's structure, and relaxing or resizing it with learned potentials"}, "values": {"mean_charges_e": {"Ce": 2.25, "Yb": 2.02, "Al": 2.6, "O": -1.58}, "mean_basin_volumes_Å3": {"Ce": 15.3, "Yb": 12.5, "Al": 3.1, "O": 11.6}}, "ground_state": {"method": "r²SCAN+U", "program": "our DFT code", "energy_above_hull_meV_per_atom": 17, "magnetic_order": "antiferromagnetic"}, "notes_on_the_results": {"notes": ["The remaining notes are on the crystal's structure and ground state.", "An order of the f orbitals shifts atoms by up to 0.05 Å, which is averaged out in the structure that is given.", "The crystal comes out as a metal with its U, which suits insulators: a U favours moments, and an order of charges or orbitals that would open a gap can be missed."]}, "run_times": {"this_property": ["Our DFT code, r²SCAN+U single point with Bader charges, with its SCF unconverged (20 atoms, 480 k-points, spin-polarised): 25 min on 16 vCPUs (Intel Xeon).", "Our DFT code, r²SCAN+U single point with Bader charges (20 atoms, 480 k-points, spin-polarised): 27 min on 32 vCPUs (Intel Xeon).", "Together these used 21 vCPU-hours."]}}